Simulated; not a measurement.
{"formula": "Cs2Ba3Cu2Sb2S10", "space_group": "C2/m", "property": "point defect", "of": {"defect": "As on S's site", "site": ["S", "8j", 0.063, 0.1448, 0.7359]}, "method": {"name": "HSE06 supercell at one k-point, with the atoms held where r²SCAN+rVV10 left them after a search in PBEsol, and corrected for its size", "program": "VASP 6.6.1, with our DFT code for the band gap and the permittivities, and pydefect 0.10.1 for the correction"}, "notes": ["Charges from +1 to −3 were calculated, in a supercell of 57 atoms whose images lie 9.9 Å apart. There, at one mean-value k-point, away from Γ, VASP relaxed 21 defect structures with PBEsol, and then, with r²SCAN+rVV10, the best at each charge that the defect held. A relaxation stops, often at its first step in the second functional, once it is predicted to gain under 4 meV more in the first or 8 meV in the second, and that gain is counted. One that runs out of steps may have up to 50 meV left. The size correction (after Kumagai and Oba) uses a static permittivity of 10.0 to 14.6 by axis. Of three sites it is on the one that is lowest at a charge of −1, by 0.20 and 0.88 eV in PBEsol. Its other charges were started only there, and on another site its levels may differ.", "Each charge's spin was chosen at a k-point that splits degenerate levels, and in PBEsol unless another came close there, so a higher one may be the true one. Only the nearest neighbours are listed, so longer bonds may be left out.", "The remaining notes are on the crystal's structure and ground state.", "r²SCAN+rVV10 puts Cu's and Ag's filled d levels too high, so such a compound's gap is typically 0.6 to 1.1 eV too narrow, and can close."], "caution": "Some of these results are doubtful; see the notes after them.", "structure": {"cell": {"a": 16.109, "b": 7.41, "c": 9.362, "beta": 116.67}, "sites": [["Cs", "4i", 0.2888, 0, 0.0665], ["Ba", "2a", 0, 0, 0], ["Ba", "4i", 0.1655, 0, 0.5117], ["Cu", "4h", 0, 0.2923, 0.5], ["Sb", "4i", 0.4336, 0, 0.7772], ["S", "4i", 0.3844, 0, 0.4906], ["S", "8j", 0.063, 0.1448, 0.7359], ["S", "8j", 0.1677, 0.2554, 0.2267]], "relaxed_in": "r²SCAN+rVV10", "starting_structure": "a calculated one from the Open Quantum Materials Database"}, "values": {"host_band_gap_eV": 2.41, "stable_charges": null, "transition_levels": [{"charges": "+1/0", "above_valence_band_eV": 0.49, "below_conduction_band_eV": 1.93}, {"charges": "0/-1", "above_valence_band_eV": 1.23, "below_conduction_band_eV": 1.18}, {"charges": "-1/-3", "above_valence_band_eV": null, "below_conduction_band_eV": null}]}, "ground_state": {"method": "r²SCAN+rVV10", "program": "our DFT code", "energy_above_hull_meV_per_atom": 0, "magnetic_order": "none"}, "notes_on_the_results": {"notes": ["VASP then ran HSE06 on five of the defect's structures and on the perfect cell, with the atoms held. Those are the states that were stable in r²SCAN or might become so, and the hybrid hasn't tested any other charge. The valence-band top is the perfect cell's highest level, moved by r²SCAN's step from its k-point to the true top, and the gap of 2.4 eV is HSE06's by our DFT code. These values leave out spin–orbit coupling, which hardly changes the ground state's gap.", "The study in r²SCAN has these doubts. At a charge of −3, but for the move of the conduction-band bottom to HSE06's, electrons are bound hardly more deeply than in the perfect crystal, if at all, and may lie on the host. So that charge isn't counted. Whether a charge more negative than −1 is stable isn't known, since that turns on an energy that this method can't give. The hybrid ran only on its structures, so a level beside a charge of −3 isn't settled here either.", "As the Fermi level rises through the gap, the defect's charge seems to go from +1 to 0, then −1, then −3. (+1/0) lies 0.49 eV above the valence-band top and 1.93 eV below the conduction-band bottom. (0/−1) lies 1.23 eV above the valence-band top and 1.18 eV below the conduction-band bottom. (−1/−3) isn't settled, and came out 1.99 eV above the valence-band top and 0.43 eV below the conduction-band bottom. It takes more than one electron at once, but there the charge −2 lies 0.04 eV higher, so near that a negative U isn't shown.", "Counting from the valence-band top, the study from r²SCAN+rVV10's energies, in the same gap, has (+1/0) at 0.61 eV; (0/−1) at 1.29 eV; (−1/−3) at 1.67 eV. Not all of that study's levels are settled.", "At a charge of −1, it has 1 S at 2.33 Å and 1 Cu at 2.37 Å, where S had 1 S at 2.15 Å and 1 Cu at 2.26 Å. At a charge of 0, with one unpaired electron and 52% of the atoms' spin on one As, it has 1 S at 2.25 Å and 1 Cu at 2.31 Å, where S had 1 S at 2.15 Å and 1 Cu at 2.26 Å. At a charge of −3, it has 1 S at 2.33 Å and 1 Cu at 2.36 Å, where S had 1 S at 2.15 Å and 1 Cu at 2.26 Å. At a charge of +1, with two unpaired electrons and 40% of the atoms' spin on one As, it has 1 S at 2.19 Å and 1 Cu at 2.35 Å, where S had 1 S at 2.15 Å and 1 Cu at 2.26 Å.", "Not every starting structure settled in the search for a distortion that traps a hole at a charge of −3, so a lower state at a charge of −2 may have been missed.", "HSE06 often makes so wide a gap too narrow, by a few tenths of an eV or, in the widest, by over 2 eV, so levels may lie further from one edge or both than is given, and one just inside the true gap may be missed."], "on_the_method": {"known_error": "Only two deep acceptors' levels were checked, which were 0.06 and 0.13 eV deeper than measured."}}, "run_times": {"this_property": ["Our DFT code, r²SCAN single point (19 atoms, 3×3×3 k-mesh): 12 s on 4 vCPUs (AMD EPYC).", "Our DFT code, r²SCAN single point (19 atoms, 100 k-points): 11 s on 16 vCPUs (AMD EPYC).", "Our DFT code, r²SCAN single point with band energies, 3 runs (19 atoms, 3×3×3 k-mesh): from 11 s (bands at 17 k-points) to 16 s (bands at 68 k-points) on 16 vCPUs (AMD EPYC), summing to 41 s.", "Our DFT code, HSE06 single point with band energies (19 atoms, 3×3×3 k-mesh, bands at 3 k-points): 3.1 min on 16 vCPUs (AMD EPYC).", "Our DFT code, r²SCAN single point with band energies (19 atoms, 36 k-points, bands at 4 k-points): 32 s on 4 vCPUs (Intel Xeon).", "Our DFT code, r²SCAN DFPT Γ-point phonons, permittivity and Born charges with their ground state (19 atoms, 36 k-points, further k-points of its own for the field's response): 64 s on 16 vCPUs (AMD EPYC).", "pydefect, finite-size charge corrections, 45 runs: 2 to 4 s each on 4 vCPUs (AMD EPYC), summing to 1.8 min.", "Its runs, timed or not, include those on the perfect crystal, and the semilocal search for the defect's structures."]}}